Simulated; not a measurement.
{"formula": "Cs2KFe(CN)6", "space_group": "P2_1/c", "property": "phonon spectrum", "method": {"name": "harmonic phonons by finite displacements in r²SCAN", "program": "The DFT code for the forces and phonopy 4.13 for the interpolation, with our own scripts for the force constants and sums", "known_error": "In our tests of r²SCAN on magnetic insulators, mostly with a U, the highest optical frequency at Γ, without any longitudinal shift, was typically 1% from the measured one and at worst 35% (17 crystals), and the entropy, which lacks the spins' part, up to 22% too low (4)."}, "notes": ["The force constants are from frozen waves at 8 distinct wavevectors, on a superlattice that is at least 15 Å across.", "The LO–TO splitting is from Born charges and ε∞ found by perturbation theory with PBEsol+U, on the crystal as relaxed in PBEsol+U, with a U of 3.5 eV on Fe, so the longitudinal modes and the highest frequency are less sure than the rest.", "The sums over the modes are given whether or not the crystal survives to each temperature, and leave out anharmonicity, thermal expansion and the spins' part.", "An instability between the calculated wavevectors could be missed, as could a weak one to a uniform strain.", "The Debye temperature is that of a Debye spectrum with the same mean frequency, and can lie far from the usual one, which rests on the sound waves.", "The dispersion's lines are in the reciprocal axes of the conventional cell, and run from Γ up to the wave that doubles the primitive cell. A point with * is interpolated, which is least sure for the lowest branches, and can make a real mode imaginary. At ζ = 0 the longitudinal modes have their shift for that direction. Only the lowest and the highest modes are listed, and … stands for the rest.", "Wavevectors q are in the reciprocal axes of the conventional cell.", "The remaining notes are on the crystal's structure and ground state.", "r²SCAN can choose the wrong magnetic order, or give one to a crystal that really has none."], "caution": "Some of these results are doubtful; see the notes after them.", "values": {"has_imaginary_modes": null, "highest_frequency_cm-1": 2181, "optical_frequencies_at_gamma_cm-1": [23, 37, 37, 39, 39, 41, 41, 46, 52, 54, 55, 58, 61, 64, 68, 70, 70, 82, 89, 92, 95, 102, 102, 108, 108, 111, 112, 113, 114, 118, 120, 130, 138, 142, 144, 149, 150, 152, 161, 163, 166, 170, 174, 177, 187, 329, 330, 333, 334, 338, 338, 389, 390, 392, 393, 398, 398, 399, 400, 403, 404, 412, 412, 433, 433, 435, 436, 464, 465, 473, 475, 477, 478, 480, 480, 486, 486, 570, 571, 575, 575, 2152, 2153, 2155, 2155, 2156, 2157, 2159, 2160, 2161, 2163, 2181, 2181], "frequencies_at_zone_boundary_cm-1": {"q = (0, 0, 1/2)": [16, 16, 22, 22, 33, 33, 37, 37, 44, 44, 49, 49, 59, 59, 61, 61, 64, 64, 76, 76, 85, 85, 93, 93, 100, 100, 106, 106, 110, 110, 116, 116, 128, 128, 135, 135, 143, 143, 152, 152, 160, 160, 166, 166, 171, 171, 179, 179, 330, 330, 334, 334, 338, 338, 389, 389, 393, 393, 398, 398, 400, 400, 404, 404, 413, 413, 433, 433, 437, 437, 464, 464, 474, 474, 477, 477, 480, 480, 486, 486, 571, 571, 575, 575, 2153, 2153, 2155, 2155, 2158, 2158, 2159, 2159, 2162, 2162, 2181, 2181], "q = (1/2, 0, 0)": [19, 26, 28, 30, 30, 31, 34, 39, 40, 41, 42, 46, 63, 64, 65, 68, 72, 74, 77, 79, 81, 82, 84, 90, 100, 103, 103, 105, 109, 111, 111, 114, 130, 130, 135, 139, 145, 146, 149, 153, 158, 161, 165, 165, 166, 172, 178, 178, 330, 330, 333, 333, 337, 338, 390, 391, 392, 392, 399, 399, 400, 400, 404, 404, 412, 412, 434, 434, 435, 438, 464, 464, 473, 475, 477, 478, 480, 481, 486, 487, 571, 571, 575, 576, 2153, 2154, 2155, 2155, 2156, 2157, 2159, 2160, 2162, 2162, 2181, 2181], "q = (0, 1/2, 1/2)": [22, 22, 26, 26, 35, 35, 37, 37, 43, 43, 45, 45, 67, 67, 67, 67, 75, 75, 76, 76, 82, 82, 89, 89, 99, 99, 101, 101, 112, 112, 117, 117, 132, 132, 134, 134, 145, 145, 154, 154, 156, 156, 164, 164, 169, 169, 178, 178, 329, 329, 334, 334, 338, 338, 390, 390, 392, 392, 399, 399, 400, 400, 404, 404, 413, 413, 433, 433, 437, 437, 465, 465, 473, 473, 477, 477, 480, 480, 486, 486, 571, 571, 575, 575, 2152, 2152, 2155, 2155, 2158, 2158, 2160, 2160, 2161, 2161, 2181, 2181], "q = (1/2, 0, 1/2)": [23, 23, 29, 29, 33, 33, 36, 36, 41, 41, 48, 48, 54, 54, 68, 68, 71, 71, 78, 78, 80, 80, 90, 90, 103, 103, 104, 104, 109, 109, 115, 115, 126, 126, 137, 137, 143, 143, 147, 147, 161, 161, 166, 166, 169, 169, 184, 184, 330, 330, 333, 333, 338, 338, 390, 390, 392, 392, 399, 399, 400, 400, 404, 404, 412, 412, 434, 434, 436, 436, 464, 464, 474, 474, 477, 477, 480, 480, 486, 486, 571, 571, 575, 575, 2153, 2153, 2155, 2155, 2156, 2156, 2160, 2160, 2162, 2162, 2181, 2181], "q = (0, 1/2, 0)": [24, 24, 30, 30, 33, 33, 39, 39, 43, 43, 46, 46, 50, 50, 70, 70, 74, 74, 78, 78, 83, 83, 92, 92, 99, 99, 104, 104, 112, 112, 118, 118, 123, 123, 134, 134, 146, 146, 153, 153, 157, 157, 163, 163, 171, 171, 181, 181, 329, 329, 334, 334, 338, 338, 390, 390, 392, 392, 399, 399, 400, 400, 404, 404, 413, 413, 433, 433, 437, 437, 465, 465, 473, 473, 477, 477, 480, 480, 486, 486, 571, 571, 575, 575, 2152, 2152, 2156, 2156, 2156, 2156, 2160, 2160, 2162, 2162, 2181, 2181], "q = (1/2, 1/2, 1/2)": [27, 27, 29, 29, 32, 32, 36, 36, 41, 41, 51, 51, 54, 54, 61, 61, 66, 66, 71, 71, 82, 82, 90, 90, 97, 97, 108, 108, 108, 108, 116, 116, 125, 125, 127, 127, 141, 141, 154, 154, 163, 163, 165, 165, 174, 174, 185, 185, 330, 330, 334, 334, 338, 338, 389, 389, 392, 392, 398, 398, 399, 399, 404, 404, 412, 412, 433, 433, 436, 436, 464, 464, 473, 473, 478, 478, 480, 480, 486, 486, 571, 571, 576, 576, 2153, 2153, 2155, 2155, 2156, 2156, 2160, 2160, 2163, 2163, 2181, 2181], "q = (1/2, 1/2, 0)": [27, 27, 30, 30, 34, 34, 35, 35, 40, 40, 40, 40, 61, 61, 64, 64, 69, 69, 73, 73, 78, 78, 88, 88, 101, 101, 103, 103, 114, 114, 116, 116, 129, 129, 132, 132, 137, 137, 155, 155, 160, 160, 166, 166, 175, 175, 180, 180, 330, 330, 334, 334, 338, 338, 389, 389, 392, 392, 398, 398, 399, 399, 404, 404, 412, 412, 433, 433, 436, 436, 464, 464, 473, 473, 478, 478, 480, 480, 486, 486, 571, 571, 576, 576, 2153, 2153, 2155, 2155, 2156, 2156, 2161, 2161, 2162, 2162, 2181, 2181]}, "dispersion_cm-1": {"(ζ, 0, 0)": {"ζ = 0": [0, 0, 0, 23, 37, 37, 39, 39, 41, 41, 46, 52, 54, 55, 59, 64, 68, "…", 2160, 2161, 2163, 2181, 2181], "ζ = 1/4*": [19, 20, 29, 30, 30, 32, 36, 38, 42, 44, 46, 49, 54, 59, 60, "…", 2160, 2160, 2161, 2163, 2181, 2181], "ζ = 1/2": [19, 26, 28, 30, 30, 31, 34, 39, 40, 41, 42, 46, 63, 64, 65, "…", 2160, 2162, 2162, 2181, 2181]}, "(0, ζ, 0)": {"ζ = 0": [0, 0, 0, 24, 37, 37, 39, 39, 41, 41, 46, 52, 54, 56, 58, 61, 64, "…", 2160, 2161, 2163, 2181, 2181], "ζ = 1/4*": [14, 17, 26, 32, 34, 36, 39, 39, 39, 44, 46, 48, 52, 55, 62, "…", 2160, 2161, 2163, 2181, 2181], "ζ = 1/2": [24, 24, 30, 30, 33, 33, 39, 39, 43, 43, 46, 46, 50, 50, 70, 70, 73, 73, 78, 78, 83, 83, 92, 92, 99, 99, 104, 104, 112, 112, "…", 2156, 2156, 2156, 2156, 2160, 2160, 2162, 2162, 2181, 2181]}, "(0, 0, ζ)": {"ζ = 0": [0, 0, 0, 23, 37, 37, 39, 39, 41, 44, 46, 54, 55, 55, 61, 64, 64, "…", 2160, 2161, 2163, 2181, 2181], "ζ = 1/4*": [9, 11, 22, 22, 32, 33, 37, 38, 44, 44, 46, 52, 57, 58, 61, "…", 2160, 2161, 2163, 2181, 2181], "ζ = 1/2": [16, 16, 22, 22, 33, 33, 37, 37, 44, 44, 49, 49, 59, 59, 61, 61, 64, 64, 76, 76, 85, 85, 93, 93, 100, 100, 106, 106, 110, 110, "…", 2155, 2155, 2158, 2158, 2159, 2159, 2162, 2162, 2181, 2181]}}, "density_of_states": {"bin_width_cm-1": 200, "percent_of_modes": [50, 14, 23, 0, 0, 0, 0, 0, 0, 0, 12]}, "mean_frequency_cm-1": 481, "mean_frequency_by_element_cm-1": {"Cs": 46, "K": 125, "Fe": 320, "C": 700, "N": 492}, "debye_temperature_of_the_mean_frequency_K": 922, "widest_gap_cm-1": 1576, "branch_groups": [{"branches": 48, "range_cm-1": [0, 189], "kinetic_energy_percent": {"N": 45, "Cs": 25, "K": 12, "C": 12}}, {"branches": 6, "range_cm-1": [329, 338], "kinetic_energy_percent": {"C": 73, "N": 27}}, {"branches": 10, "range_cm-1": [389, 405], "kinetic_energy_percent": {"C": 55, "N": 43}}, {"branches": 2, "range_cm-1": [412, 415], "kinetic_energy_percent": {"C": 63, "N": 32}}, {"branches": 4, "range_cm-1": [433, 438], "kinetic_energy_percent": {"C": 64, "N": 26, "Fe": 10}}, {"branches": 2, "range_cm-1": [464, 465], "kinetic_energy_percent": {"C": 89, "N": 11}}, {"branches": 8, "range_cm-1": [473, 487], "kinetic_energy_percent": {"C": 76, "N": 12, "Fe": 12}}, {"branches": 4, "range_cm-1": [570, 576], "kinetic_energy_percent": {"C": 49, "Fe": 42}}, {"branches": 10, "range_cm-1": [2152, 2163], "kinetic_energy_percent": {"C": 56, "N": 44}}, {"branches": 2, "range_cm-1": [2181, 2181], "kinetic_energy_percent": {"C": 56, "N": 44}}], "zero_point_energy_meV_per_atom": 89.4, "vibrational_free_energy_meV_per_atom": {"50 K": 88, "100 K": 84, "200 K": 66, "298 K": 41, "600 K": -72, "1000 K": -273}, "vibrational_entropy_J_per_K_mol_atoms": {"50 K": 5.4, "100 K": 11.8, "200 K": 21.3, "298 K": 28.3, "600 K": 42.5, "1000 K": 53.8}, "isochoric_heat_capacity_J_per_K_mol_atoms": {"50 K": 7.1, "100 K": 11.3, "200 K": 16.3, "298 K": 18.8, "600 K": 21.4, "1000 K": 23.0}, "isochoric_specific_heat_at_298_K_J_per_g_K": 0.581, "mean_on_site_force_constant_N_per_m": {"Cs": 21, "K": 41, "Fe": 500, "C": 705, "N": 610}, "rms_displacement_along_one_axis_at_298_K_Å": null, "rms_displacement_along_one_axis_at_0_K_Å": null, "rms_displacement_by_axis_at_298_K_Å": null}, "structure": {"cell": {"a": 7.738, "b": 8.145, "c": 13.325, "beta": 124.08}, "sites": [["Cs", "4e", 0.224, 0.0669, 0.7478], ["K", "2a", 0, 0, 0], ["Fe", "2d", 0.5, 0, 0.5], ["C", "4e", 0.2652, 0.1288, 0.4646], ["C", "4e", 0.3286, 0.6915, 0.9587], ["C", "4e", 0.411, 0.0284, 0.3352], ["N", "4e", 0.1212, 0.2069, 0.4417], ["N", "4e", 0.2228, 0.6928, 0.4315], ["N", "4e", 0.3581, 0.0474, 0.2351]], "relaxed_in": "r²SCAN", "starting_structure": "a measured one from the Crystallography Open Database"}, "ground_state": {"method": "r²SCAN", "program": "dft", "energy_above_hull_meV_per_atom": 93, "magnetic_order": "ferromagnetic", "kind_of_order_is_decided_in_this_method": false}, "notes_on_the_results": {"notes": ["The optical frequencies at Γ are without the shift of the longitudinal modes, which takes none above the highest.", "The zone's boundary is listed only where a wave doubles the cell. The softest mode there has 58% of its kinetic energy on Cs, 15% on N and 12% on C, and moves the atoms mostly along a.", "A mode at Γ or on the zone's boundary is too soft, beside the calculation's noise, to be sure of its frequency or that it's real, so the displacements are unsettled and may be far off, and the sums at 50 to 200 K are less sure than the rest.", "The forces are those of its calculated ferromagnetic order at 0 K.", "The remaining notes are on the crystal's structure and ground state.", "The magnetic order is undecided, since the lowest states are too close to rank with confidence. The spins lie 7.7 Å or more apart and hardly couple, so they would be paramagnetic at all but the lowest temperatures.", "Without a U, the gap in r²SCAN of a compound with moments on an open d shell can be several times too narrow."]}, "run_times": {"this_property": ["r²SCAN single point, 227 runs (spin-polarised): from 69 s (32 atoms, 96 k-points) to 12 min (64 atoms, 48 k-points) on 16 vCPUs, summing to 15 h.", "PBEsol+U single point, 2 runs (32 atoms, 18 k-points, spin-polarised): 27 to 31 s each on 4 vCPUs (AMD EPYC).", "PBEsol+U single point (32 atoms, 60 k-points, spin-polarised): 27 s on 16 vCPUs (Intel Xeon).", "PBEsol+U search for the lowest filling of the orbitals (32 atoms, 4 k-points, spin-polarised, light settings): 66 s on 4 vCPUs (AMD EPYC).", "PBEsol+U relaxation (32 atoms, 18 k-points, spin-polarised, 5 steps): 17 s on 16 vCPUs (AMD EPYC).", "PBEsol+U single point with band energies, 2 runs (32 atoms, 60 k-points, spin-polarised): 35 s (bands at 33 k-points) and 59 s (bands at 69 k-points) on 16 vCPUs (AMD EPYC).", "PBEsol+U DFPT permittivity and Born charges with their ground state (32 atoms, 24 k-points, further k-points of its own for the field's response, spin-polarised): 3.6 min on 16 vCPUs (AMD EPYC).", "phonopy, phonon spectrum and thermal properties from given force constants (32 atoms): 7 s on 4 vCPUs (AMD EPYC).", "phonopy, phonon density of states from given force constants (32 atoms): 3 s on 4 vCPUs (AMD EPYC).", "phonopy, phonon dispersion from given force constants (32 atoms): 2 s on 4 vCPUs (AMD EPYC).", "Together these used 244 vCPU-hours."]}}